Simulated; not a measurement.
{"formula": "BaYSi4N7", "space_group": "P6_3mc", "property": "second-order optical susceptibility", "method": {"name": "r²SCAN perturbation theory to third order, for the electrons at low frequency with the ions held", "program": "The DFT code, with our own scripts for the figures over directions", "known_error": "In our tests on 17 crystals with gaps over 1.5 eV in r²SCAN, a main entry was typically 15% from the one measured with infrared light and at worst 3 times it, in NaNO₂, and small entries were far rougher."}, "notes": ["The response has local fields but no excitons, and keeps r²SCAN's own gap, which is about 3.5 eV on its k-mesh, though a mesh can miss the band edges.", "d is half of χ⁽²⁾, in Voigt's notation with x along a and z along c. Symmetry, and Kleinman's at low frequency, gives the entries that aren't listed, and all change sign in the inverted crystal.", "A powder's d is Kurtz and Perry's root mean square over orientations, which ignores phase matching. The largest d is a size, without its sign.", "The remaining notes are on the crystal's structure and ground state.", "The gap in r²SCAN is typically 20 to 30% too narrow, by our tests."], "values": {"powder_d_pm_per_V": 3.27, "largest_d_with_pump_and_harmonic_polarised_alike_pm_per_V": 6.4, "light_polarised_for_that_d": "along c", "d_pm_per_V": {"d33": -6.4, "d31": 2.85}, "refractive_indices_for_light_polarised": {"across c": 2.21, "along c": 2.209}, "miller_ratio_pm_per_V": 0.056}, "structure": {"cell": {"a": 6.058, "c": 9.87}, "sites": [["Ba", "2b", "1/3", "2/3", 0], ["Y", "2b", "1/3", "2/3", 0.3733], ["Si", "2a", 0, 0, 0.4516], ["Si", "6c", 0.1742, 0.8258, 0.6832], ["N", "2a", 0, 0, 0.2605], ["N", "6c", 0.1524, 0.8476, 0.5113], ["N", "6c", 0.4874, 0.5126, 0.7355]], "relaxed_in": "r²SCAN", "starting_structure": "a calculated one from the Materials Project"}, "ground_state": {"method": "r²SCAN", "program": "dft", "energy_above_hull_meV_per_atom": 0, "magnetic_order": "none"}, "notes_on_the_results": {"notes": ["Miller's ratio is the powder's d over the cube of the mean linear susceptibility. The run bounds its own numerical error at 0.01 pm/V in an entry of d."]}, "run_times": {"this_property": ["r²SCAN DFPT Raman tensors and χ⁽²⁾ with their ground state (26 atoms, 18 k-points, 144-point k-mesh for the density and further k-points of its own for the field's response): 87 s on 16 vCPUs (Intel Xeon)."]}}